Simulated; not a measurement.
{"formula": "Pt2Cu3Zn4", "space_group": "C2/m", "property": "Bader charges", "method": {"name": "r²SCAN, with Bader's analysis of the density", "program": "our DFT code", "known_error": "In our tests on over 100 crystals, our DFT code's and VASP's mean charges of an element differed by 0.01 e in the median, and by about 0.3 e at most, in perchlorates, where our DFT code's match a calculation with all the electrons."}, "notes": ["Sites are numbered by element in the order of the structure's list, and are given only where an element's atoms differ by 0.05 e or more.", "A Bader charge is not an oxidation state: in a salt it's usually smaller, and in an alloy it also counts how the atoms share the space.", "Our own script averages the atoms' charges, and gives any maximum of the density on a bond between two like atoms of a non-metal or metalloid to those atoms.", "Electrons between the atoms, as in an electride, count as an atom's unless the density has a maximum there.", "The values leave out spin–orbit coupling."], "structure": {"cell": {"a": 8.108, "b": 3.831, "c": 7.926, "beta": 105.11}, "sites": [["Pt", "4i", 0.3329, 0, 0.7799], ["Cu", "2a", 0, 0, 0], ["Cu", "4i", 0.3363, 0, 0.4416], ["Zn", "4i", 0.0085, 0, 0.3402], ["Zn", "4i", 0.3346, 0, 0.1125]], "relaxed_in": "r²SCAN", "starting_structure": "a calculated one from the Alexandria database"}, "values": {"mean_charges_e": {"Pt": -0.98, "Cu": 0.09, "Zn": 0.42}, "charges_of_unlike_sites_e": {"Cu1": 0.14, "Cu2": 0.07, "Zn1": 0.38, "Zn2": 0.46}, "mean_basin_volumes_Å3": {"Pt": 19.3, "Cu": 11.8, "Zn": 11.2}}, "ground_state": {"method": "r²SCAN", "program": "our DFT code", "energy_above_hull_meV_per_atom": 10, "magnetic_order": "none"}, "run_times": {"this_property": ["Our DFT code, r²SCAN single point with Bader charges (9 atoms, 768 k-points): 21 s on 16 vCPUs (AMD EPYC)."]}}